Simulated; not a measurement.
{"title": "The residual resistivity of Ru2Si (space group Pnma) with vacancies on sites of Ru, 6.2 for each 100 of all its sites, which is 9% of its Ru sites", "composition, at.%": {"Si": 35.6, "Ru": 64.4}, "the perfect crystal": "Ru2Si (space group Pnma), Pnma (62)", "series": ["The residual resistivity of Ru2Si (space group Pnma) with vacancies on sites of Ru", "The residual resistivity of Ru2Si (space group Pnma) with defects, about 6 for each 100 of all the crystal's sites", "The residual resistivity of silicides with vacancies on sites of the other element, about 6 for each 100 of all the crystal's sites"], "method": "The Kubo–Greenwood formula, summed by our own script on the levels and velocities of plane-wave PAW DFT in VASP 6.6.1, in r²SCAN, PBEsol and LDA, all on structures that PBEsol relaxed at 400 eV on 2×2×2 k-points. Each method has one self-consistent run on each cell, on 8 other inequivalent k-points, at 400 eV, with a Gaussian smearing of 0.1 eV and the PBE PAW datasets Si and Ru. The runs have no spin, and no moments were tried. A periodic cell conducts perfectly by itself, so each one's conductivity, as a mean over directions, was summed with an added scattering rate η of 0.1 to 0.5 eV (a Lorentzian's half width), and fitted to 1/(ρ + aη) + cη. The result is the cells' mean ρ, and the extrapolation is our own. The atoms are at rest, so it leaves out phonons, as well as grain boundaries, surfaces, spin–orbit coupling and localisation beyond the cell.", "structures found by": "Three supercells of different shapes each had 64 Si and 128 Ru sites. In each, 12 random Ru atoms were taken out. Each cell was shaken and relaxed on the learned potential PET-MAD, and PBEsol then relaxed its atoms and its cell. The disorder is frozen in, and wasn't annealed. We didn't calculate whether the crystal would hold so much, or would hold it in this form, so a real film may instead have other defects, clusters or a second phase.", "our tests": "We compared about 680 of our results with about 3 defects for each 100 sites, in PBEsol, with the dilute limit by another method and program, which they needn't match exactly. In hosts with ample carriers, about 530 defects with no spin gave a median of 0.99 times that limit, with four fifths between 0.78 and 1.22 times, and all between 0.3 and 2.5. Another 70 weak scatterers, whose limit is under 5 µΩ·cm, gave 0.8 to 2.3 times, and 34 that were run with spin 0.2 to 1.9. In semimetals and other hosts with few carriers, 46 gave 0.1 to 3.3 times. That leaves out the cases that we call unresolved and ten whose guests lay in another place, and no larger amount was compared. The functionals share these errors, so their spread is no bound on them.", "lab check": "This method narrowly passed its lab check on crystals. r²SCAN (or PBEsol, for three with moments) was off by a factor of 1.32 on average, where our limit for passing is 1.35, against the measured residual resistivities of 21 crystals with 2 to 26% of vacancies or solutes. It gave 0.6 to 1.3 times the measured value, but 3.5 times for one nitride whose perfect crystal is unstable. It put in the right order all ten pairs that differ only in amount, and whose measured values differ by over 20%. None had interstitials or exchanged atoms, and none was of NiAl, TiN, Ru, Mo, Rh or Ir.", "doubts": ["Some of these results are doubtful; see the notes after them."], "results": {"r²SCAN": {"the residual resistivity, in µΩ·cm": 150, "the same from each cell alone, µΩ·cm": [147, 159, 143], "the same from η of 0.2 to 0.6 eV, µΩ·cm": 150, "the same for the perfect crystal, which should give zero, µΩ·cm": 11.7, "states at the Fermi level, per eV and atom": 0.75, "the perfect crystal's states there": 0.72}, "PBEsol": {"the residual resistivity, in µΩ·cm": 142, "the same from each cell alone, µΩ·cm": [140, 149, 136], "the same from η of 0.2 to 0.6 eV, µΩ·cm": 142, "the same for the perfect crystal, which should give zero, µΩ·cm": 13.6, "states at the Fermi level, per eV and atom": 0.82, "the perfect crystal's states there": 0.76}, "LDA": {"the residual resistivity, in µΩ·cm": 140, "the same from each cell alone, µΩ·cm": [139, 148, 135], "the same from η of 0.2 to 0.6 eV, µΩ·cm": 141, "the same for the perfect crystal, which should give zero, µΩ·cm": 13.6, "states at the Fermi level, per eV and atom": 0.82, "the perfect crystal's states there": 0.76}}, "the methods' range, as % of their mean": 7, "the resistivity over the number of defects for each 100 of all the sites, µΩ·cm": {"r²SCAN": 24, "PBEsol": 23, "LDA": 22}, "the relaxed cells, in PBEsol": {"density, g/cm³": 9.32, "the perfect crystal's density, g/cm³": 9.91, "swelling over the perfect crystal with as many sites, % by volume (unsure by 0.5 points or more)": -2.4, "the largest principal strain of any cell against the perfect crystal, at equal volumes, % (unsure by up to 2 points)": 2.9, "rms move of the atoms from their sites, Å": 0.23, "shortest and typical distance from an atom of the first element to the nearest of the second, Å": {"Si–Si": [2.76, 3.15], "Si–Ru": [2.27, 2.38], "Ru–Ru": [2.51, 2.66]}}, "the first cell": {"vectors, Å": [[-10.633, -4.005, -7.403], [-10.347, 4.01, 6.993], [-0.147, 11.967, -7.168]], "atoms, Å": [["Si", -11.66, 13.03, -4.5], ["Si", -4.27, -1.0, -2.87], ["Si", -14.12, 1.01, 0.41], ["Si", -11.87, 14.97, -0.96], ["Si", -11.55, 5.06, 2.71], ["Si", -4.44, 2.93, -3.08], ["Si", -14.36, 4.95, 0.47], ["Si", -1.48, 3.19, -0.65], ["Si", -11.72, 9.02, -4.45], ["Si", -14.77, 10.94, -3.12], ["Si", -14.4, 8.81, -6.85], ["Si", -11.86, 11.04, -0.95], ["Si", -6.24, 1.02, -4.32], ["Si", -9.66, 2.99, -3.31], ["Si", -9.25, 0.98, -6.55], ["Si", -6.48, 2.99, -0.73], ["Si", -6.21, 12.95, -4.17], ["Si", -9.39, 2.94, 4.02], ["Si", -9.03, 1.08, 0.55], ["Si", -17.49, 11.07, -8.24], ["Si", -6.3, 5.06, -4.17], ["Si", -8.99, 6.96, -3.16], ["Si", -9.31, 4.84, -6.71], ["Si", -6.5, 6.91, -0.92], ["Si", -6.24, 5.02, 2.54], ["Si", -9.36, 6.96, 4.11], ["Si", -9.05, 4.97, 0.5], ["Si", -17.15, 3.15, -1.06], ["Si", -6.97, 8.81, -4.22], ["Si", -9.51, 10.87, -3.24], ["Si", -9.46, 8.94, -6.41], ["Si", -17.12, 7.04, -8.16], ["Si", -16.84, 5.03, -4.62], ["Si", -9.72, 2.95, -10.4], ["Si", -8.87, 8.93, 0.57], ["Si", -6.81, 2.92, -7.94], ["Si", -16.82, 8.96, -4.46], ["Si", -9.69, 6.97, -10.2], ["Si", -19.6, 8.89, -6.85], ["Si", -7.09, 7.0, -7.9], ["Si", -11.9, 9.19, -11.61], ["Si", -14.55, -1.01, -3.23], ["Si", -4.02, 1.09, 0.66], ["Si", -12.2, 10.86, -8.27], ["Si", -11.53, 8.96, 2.77], ["Si", -4.09, 7.0, -3.06], ["Si", -3.92, 4.95, -6.48], ["Si", -11.79, 3.0, -8.01], ["Si", -11.78, 1.0, -4.78], ["Si", -14.87, 3.05, -3.34], ["Si", -14.53, 1.1, -6.83], ["Si", -12.0, 2.97, -1.03], ["Si", -11.5, 4.91, -11.54], ["Si", -14.78, 6.97, -10.13], ["Si", -3.87, 8.95, -6.53], ["Si", -12.19, 7.13, -8.3], ["Si", -11.68, 4.91, -4.43], ["Si", -14.99, 6.96, -3.37], ["Si", -14.38, 5.31, -6.86], ["Si", -12.12, 6.99, -0.98], ["Si", -16.84, 13.0, -4.6], ["Si", -9.31, -0.9, -3.07], ["Si", -19.31, 1.03, 0.38], ["Si", -7.13, 10.89, -7.93], ["Ru", -15.56, 3.04, 1.69], ["Ru", -10.58, 12.94, -2.26], ["Ru", -12.98, 3.0, 1.23], ["Ru", -13.24, 13.01, -1.71], ["Ru", -14.1, 13.0, -4.29], ["Ru", -12.17, 3.02, 3.84], ["Ru", -11.42, 0.97, 0.14], ["Ru", -4.71, 10.96, -7.61], ["Ru", -5.35, 2.97, -5.3], ["Ru", -10.47, 4.98, 4.95], ["Ru", -13.04, 6.94, 1.3], ["Ru", -2.7, 0.91, -1.38], ["Ru", -13.96, 4.96, 2.91], ["Ru", -1.99, 2.97, -2.98], ["Ru", -11.42, 4.97, 0.21], ["Ru", -3.98, 3.16, -0.7], ["Ru", -15.78, 11.03, -5.4], ["Ru", -10.57, 8.84, -2.42], ["Ru", -13.22, 11.01, -5.98], ["Ru", -13.23, 9.09, -1.72], ["Ru", -14.1, 9.0, -4.41], ["Ru", -12.38, 11.03, -3.32], ["Ru", -11.88, 8.88, -6.82], ["Ru", -4.65, 6.93, -7.65], ["Ru", -10.48, 2.97, -5.6], ["Ru", -5.4, 1.02, -1.94], ["Ru", -8.01, 0.92, -1.62], ["Ru", -8.61, 1.08, -4.29], ["Ru", -7.12, 3.02, -3.02], ["Ru", -9.54, 3.02, -0.89], ["Ru", -10.35, 3.0, 1.76], ["Ru", -15.92, 8.93, -9.35], ["Ru", -7.71, 3.12, 1.28], ["Ru", -7.94, 13.06, -1.65], ["Ru", -8.64, 12.95, -4.35], ["Ru", -6.94, 3.04, 3.91], ["Ru", -6.45, 0.77, 0.66], ["Ru", -9.5, 14.98, -0.65], ["Ru", -10.57, 6.97, -5.02], ["Ru", -5.25, 5.01, -1.97], ["Ru", -8.0, 7.16, -5.58], ["Ru", -7.88, 5.2, -1.68], ["Ru", -8.65, 4.88, -4.41], ["Ru", -6.43, 5.04, -6.61], ["Ru", -9.72, 6.99, -0.68], ["Ru", -10.41, 6.99, 1.88], ["Ru", -15.88, 0.95, -2.47], ["Ru", -7.74, 6.85, 1.21], ["Ru", -18.45, 1.11, -1.89], ["Ru", -8.65, 4.98, 2.94], ["Ru", -17.52, 2.97, -3.54], ["Ru", -9.68, -0.98, -7.82], ["Ru", -10.58, 11.03, -5.34], ["Ru", -5.37, 8.93, -2.46], ["Ru", -7.99, 10.58, -5.56], ["Ru", -7.94, 8.68, -1.86], ["Ru", -7.16, 10.99, -3.01], ["Ru", -6.27, 8.94, -6.75], ["Ru", -9.41, 10.82, -0.83], ["Ru", -10.36, 10.92, 1.79], ["Ru", -15.94, 4.99, -2.28], ["Ru", -18.33, 6.91, -6.04], ["Ru", -19.28, 4.91, -4.45], ["Ru", -17.61, 6.99, -3.37], ["Ru", -16.76, 4.93, -7.18], ["Ru", -9.22, 2.75, -8.07], ["Ru", -10.65, 7.11, -12.53], ["Ru", -15.86, 8.95, -2.25], ["Ru", -18.39, 11.05, -5.95], ["Ru", -8.11, 5.05, -8.79], ["Ru", -19.29, 9.01, -4.44], ["Ru", -7.23, 6.99, -10.38], ["Ru", -16.89, 9.09, -6.9], ["Ru", -9.82, 6.98, -7.67], ["Ru", -5.1, 2.98, 1.85], ["Ru", -10.83, 9.06, -9.4], ["Ru", -13.09, -0.99, -5.84], ["Ru", -14.28, 8.93, -11.56], ["Ru", -11.35, -2.87, -6.88], ["Ru", -15.05, 10.91, -7.95], ["Ru", -5.34, 7.11, -5.03], ["Ru", -10.75, 0.93, -9.35], ["Ru", -2.66, 6.93, -5.73], ["Ru", -3.61, 4.95, -4.13], ["Ru", -1.77, 6.98, -2.97], ["Ru", -11.33, 8.97, 0.21], ["Ru", -4.16, 7.15, -0.7], ["Ru", -15.75, 2.98, -5.63], ["Ru", -10.66, 0.92, -2.43], ["Ru", -13.09, 2.93, -6.03], ["Ru", -13.24, 0.76, -1.95], ["Ru", -14.13, 1.02, -4.46], ["Ru", -12.37, 2.92, -3.39], ["Ru", -14.7, 2.89, -0.92], ["Ru", -5.32, 10.7, -4.93], ["Ru", -10.74, 4.94, -9.26], ["Ru", -2.7, 11.13, -5.86], ["Ru", -13.38, 5.18, -9.02], ["Ru", -3.26, 9.04, -4.25], ["Ru", -12.39, 7.02, -10.64], ["Ru", -11.42, 13.03, 0.41], ["Ru", -15.7, 7.0, -5.67], ["Ru", -10.56, 5.1, -2.37], ["Ru", -13.28, 4.96, -1.79], ["Ru", -14.05, 4.97, -4.49], ["Ru", -12.57, 7.01, -3.29], ["Ru", -11.85, 5.25, -6.75], ["Ru", -14.75, 6.99, -0.83], ["Ru", -10.46, -0.88, -5.21], ["Ru", -5.56, 8.94, -9.27], ["Ru", -7.83, -0.96, -5.84], ["Ru", -8.23, 8.96, -8.75], ["Ru", -8.91, 9.01, -11.34], ["Ru", -6.95, -1.0, -3.22], ["Ru", -16.55, 1.05, 0.1], ["Ru", -9.79, 10.95, -7.78]]}, "notes_on_the_results": {"doubts": ["The perfect crystal should give zero, but gives 14 µΩ·cm in PBEsol and 14 µΩ·cm in LDA, as the fit can take low transitions between a crystal's own bands for scattering. But these cells' spectrum in PBEsol is flat on average up to 0.3 eV, and each method's value is within 10% of what its lowest 0.05 eV gives with no fit, so the fit probably doesn't err so here."]}, "run_times": ["relaxations with the learned potential PET-MAD, and not DFT, 4 runs (180 to 192 atoms): 39 to 85 s each on 4 vCPUs (AMD EPYC, Intel Xeon).", "PBEsol relaxation, in VASP, 7 runs (180 to 192 atoms): 897 to 5,805 s each on 32 vCPUs (AMD EPYC, Intel Xeon).", "r²SCAN single point with optical matrix elements, in VASP, 6 runs (180 to 192 atoms): 1,421 to 2,331 s each on 32 vCPUs (AMD EPYC, Intel Xeon).", "PBEsol single point with optical matrix elements, in VASP, 6 runs (180 to 192 atoms): 907 to 1,824 s each on 32 vCPUs (AMD EPYC, Intel Xeon).", "LDA single point with optical matrix elements, in VASP, 6 runs (180 to 192 atoms): 1,044 to 1,743 s each on 32 vCPUs (AMD EPYC, Intel Xeon)."]}